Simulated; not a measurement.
{"material": "amorphous SiO₂/largely crystalline HfO₂ with an oxide layer of 75% Ta and 25% B", "family": "dipole layers between amorphous silica and largely crystalline hafnia", "design": {"dopant": "Ta", "codopant": "B", "share": 25}, "added_cations_1e14_per_cm2": {"B": 1.81, "Ta": 5.44}, "method": "Learned potentials made this structure. NEP89 quenched the two films, and PET-MAD relaxed them, and then, with every mass set to 25 u, melted the middle of the stack at 5000 K, held it at 3200 K for 4.5 ps, cooled it to 1400 K in 9 ps and then to 100 K, and relaxed it. r²SCAN at 500 eV (PAW, Γ point, dipole correction) then relaxed it for up to 12 steps, towards 0.12 eV/Å. Atoms tagged 0 stayed where the potentials put them, and those tagged 2 moved as one body. The undoped stacks' and crystalline oxides' values were calculated beforehand in the DFT code, with the same PAW files. A threshold shift is the vacuum step of a blank, which is the same stack with a layer of HfO₂, less this stack's.", "check_against_measurements": "This method missed its check: for six elements, differences between mean shifts were 0.32 V off, where 0.25 was allowed and predicting no change gives 0.44. That supports a large change's direction, and not its size. The other quantities are unchecked.", "limits": "There is no silicon channel, gate metal or fixed charge, and the layer was put at the interface by hand. The potentials have no explicit long-range electrostatics. PET-MAD's energies favour large dipoles more than r²SCAN's do, so it probably exaggerates differences between layers. The slab's free faces can set its gap. The melt's height is fixed by an assumed volume for each oxide, which the added thickness mostly repeats.", "note": "This is one small glass. Its step scatters from glass to glass by 0.6 to 1.2 V, depending on the layer, so only the mean of many is a prediction. A state's shares are as the DFT code divides it among the atoms, and another division would give other shares.", "zero_of_the_shifts": "The blank only adds HfO₂ to HfO₂, which should shift nothing, yet its vacuum step lies 0.26 ± 0.05 V from that of the stack with no layer, for an unknown cause. So the zero of these shifts is unsure by about that much, and those from the blank were mostly more negative than the measured ones. This layer's mean shift is negative from the blank and positive from the stack with no layer, so the calculation doesn't show which way it moves a threshold.", "threshold_shift_of_all_cells_V": {"mean": -0.189, "standard_error": 0.071, "cells": 127, "mean_from_the_stack_with_no_layer": 0.075}, "left_out_of_the_mean_because": "the gap was under 0.2 eV", "r2SCAN": {"vacuum_step_hafnia_less_silica_eV": -4.015, "slab_gap_eV": 0.06, "highest_filled_state_shares": {"O": 0.95, "Si": 0.05, "Hf": 0.0, "Ta": 0.0, "B": 0.0}, "lowest_empty_state_shares": {"O": 0.37, "Si": 0.0, "Hf": 0.13, "Ta": 0.49, "B": 0.0}, "threshold_shift_V": 2.491, "largest_force_left_eV_per_angstrom": 0.112, "dopants": {"B": {"effective_coordination_number": 2.94, "oxygen_bond_angstrom": 1.373, "share_of_its_oxygens_on_Si": 0.33, "share_of_its_oxygens_on_Hf": 0.33}, "Ta": {"effective_coordination_number": 5.04, "oxygen_bond_angstrom": 1.95, "share_of_its_oxygens_on_Si": 0.11, "share_of_its_oxygens_on_Hf": 0.7}}, "Si_O_Si_bridges": 44, "oxygens_on_one_Si": 8, "O_O_bonds": 0}, "structure_from_the_learned_potentials": {"cell_angstrom": [10.5, 10.5, 30.0], "elements": "O Si Si O O O Si O O O O Si O Si Si O Si Si O O O Si Si O O O O O O O O O Si O O O Si Si O O O Si O O O O Si O Si O Si O O O O Si O O Si Si O O Si Si O O Si O Si O O O Hf O O Hf O O Hf O O O Hf Hf Hf O O Hf O O Hf O O Hf O O O Hf O O O O O O Hf Hf O O O O O O O O O O O Hf Hf O O O O O O Hf Hf O O Hf O O Hf Hf Hf O O O O Hf O Hf Hf Hf O O O O Ta B O B Ta Ta Ta O O O Ta O O O O O O Ta O O O O", "tags": "11011110011110101111101110110111100101000000001100000110011111001001000012212211222112212211122211111112211121121222122111212212221122222111122111111111111111111111111111", "positions_angstrom": [[1.399, 2.507, 9.986], [1.906, 8.191, 9.663], [0.545, 3.571, 9.1], [0.218, 2.08, 12.556], [10.214, 4.342, 10.239], [8.09, 2.346, 11.874], [3.63, 10.121, 11.413], [4.433, 6.752, 5.513], [5.133, 9.379, 6.008], [8.163, 9.584, 10.782], [4.871, 5.53, 9.748], [9.441, 5.468, 11.062], [8.869, 0.224, 13.145], [8.955, 9.348, 7.149], [5.373, 9.169, 13.887], [5.259, 4.156, 5.568], [0.21, 7.713, 12.14], [8.228, 9.438, 12.388], [8.688, 4.802, 15.989], [3.107, 9.025, 10.347], [8.321, 4.925, 12.134], [8.358, 6.497, 8.403], [1.191, 7.749, 14.873], [5.068, 2.408, 9.921], [2.303, 0.623, 11.586], [4.256, 7.725, 7.95], [8.849, 6.518, 9.958], [0.077, 6.123, 11.993], [6.817, 6.023, 8.326], [2.105, 8.826, 15.652], [9.253, 8.218, 12.617], [6.776, 9.149, 13.07], [5.752, 1.02, 9.585], [9.848, 2.943, 8.125], [9.446, 10.3, 8.363], [5.348, 10.388, 15.035], [4.066, 5.213, 5.947], [0.943, 1.472, 11.179], [5.896, 3.523, 7.979], [5.955, 1.586, 6.053], [10.474, 4.151, 5.836], [6.244, 3.152, 6.433], [1.408, 8.662, 8.186], [2.59, 8.597, 5.945], [10.284, 9.016, 6.224], [8.441, 7.936, 7.723], [7.296, 3.734, 11.679], [7.421, 1.093, 9.533], [6.064, 0.06, 6.667], [7.864, 3.404, 6.246], [1.165, 8.214, 6.653], [2.559, 4.74, 5.499], [1.379, 4.453, 8.002], [5.053, 0.135, 10.817], [10.133, 0.732, 10.549], [1.242, 4.994, 6.45], [0.971, 6.608, 6.482], [2.485, 6.667, 9.521], [9.149, 1.814, 13.001], [8.78, 0.231, 9.786], [4.114, 9.461, 12.876], [7.12, 4.127, 10.143], [9.262, 3.897, 6.911], [3.867, 6.323, 8.74], [0.666, 8.311, 10.708], [5.434, 0.229, 8.167], [4.122, 8.143, 6.352], [1.329, 7.98, 13.281], [6.134, 4.733, 9.04], [9.126, 5.378, 7.553], [7.634, 10.082, 6.51], [3.843, 5.244, 7.546], [1.67, 10.352, 16.78], [5.598, 7.686, 22.684], [5.597, 10.409, 22.491], [2.058, 10.185, 20.306], [9.098, 7.686, 22.683], [7.35, 5.2, 24.446], [7.342, 3.336, 15.594], [5.456, 6.414, 18.521], [9.1, 10.409, 22.491], [0.347, 2.759, 24.496], [9.098, 3.907, 24.073], [9.023, 10.104, 20.341], [8.871, 4.851, 20.52], [3.847, 5.2, 24.446], [9.096, 2.435, 22.683], [3.693, 7.447, 18.822], [3.847, 8.008, 24.498], [7.347, 2.758, 24.501], [7.331, 2.267, 19.107], [1.921, 0.878, 18.605], [9.129, 1.126, 18.99], [9.099, 9.156, 24.074], [0.348, 8.008, 24.497], [0.349, 10.451, 24.448], [3.065, 4.364, 15.919], [0.334, 2.412, 19.065], [1.978, 6.245, 18.928], [3.779, 1.033, 20.725], [7.302, 6.173, 20.879], [7.271, 3.661, 20.624], [0.264, 3.833, 20.471], [0.347, 5.201, 24.446], [2.098, 3.906, 24.072], [5.692, 10.028, 20.476], [3.933, 9.004, 20.149], [5.036, 8.995, 17.489], [7.348, 10.449, 24.448], [5.728, 0.764, 18.836], [0.01, 6.943, 17.279], [9.1, 5.16, 22.488], [1.888, 8.763, 18.569], [2.099, 10.409, 22.491], [5.598, 5.16, 22.49], [5.598, 2.435, 22.685], [2.08, 1.449, 15.552], [5.598, 3.907, 24.073], [7.347, 6.571, 22.972], [7.082, 1.969, 16.984], [5.616, 3.492, 18.803], [0.502, 1.075, 20.78], [2.098, 2.434, 22.683], [7.588, 9.855, 16.656], [3.848, 2.759, 24.499], [3.848, 1.32, 22.974], [5.641, 5.06, 20.274], [7.348, 8.008, 24.5], [2.097, 5.16, 22.49], [2.098, 9.156, 24.073], [9.325, 6.103, 19.043], [3.869, 6.34, 20.655], [0.347, 6.57, 22.972], [5.599, 9.156, 24.074], [0.346, 1.32, 22.973], [2.097, 7.686, 22.681], [3.848, 10.45, 24.449], [10.293, 10.177, 16.672], [6.092, 5.1, 15.913], [2.179, 4.831, 20.423], [0.437, 6.379, 20.881], [7.347, 1.32, 22.974], [3.847, 6.571, 22.972], [3.979, 2.348, 19.151], [3.738, 2.878, 13.47], [5.913, 3.704, 12.561], [0.489, 3.688, 17.322], [3.664, 6.558, 16.717], [9.797, 5.066, 17.384], [2.814, 5.76, 15.976], [5.373, 7.801, 14.833], [5.095, 3.111, 13.455], [5.777, 6.792, 16.463], [0.36, 7.467, 19.268], [3.503, 2.619, 15.408], [3.979, 3.812, 20.665], [8.642, 2.534, 14.373], [10.08, 8.014, 15.173], [5.883, 0.074, 16.855], [7.598, 7.324, 16.701], [8.854, 3.691, 18.621], [9.395, 8.731, 18.655], [4.308, 1.714, 16.94], [1.749, 6.235, 15.269], [7.32, 1.027, 20.832], [9.116, 8.586, 16.72], [0.352, 8.98, 20.588], [2.257, 3.322, 19.012], [5.568, 2.74, 14.727], [7.328, 9.029, 20.324]]}, "structure_after_r2SCAN": {"cell_angstrom": [10.5, 10.5, 30.0], "elements": "O Si Si O O O Si O O O O Si O Si Si O Si Si O O O Si Si O O O O O O O O O Si O O O Si Si O O O Si O O O O Si O Si O Si O O O O Si O O Si Si O O Si Si O O Si O Si O O O Hf O O Hf O O Hf O O O Hf Hf Hf O O Hf O O Hf O O Hf O O O Hf O O O O O O Hf Hf O O O O O O O O O O O Hf Hf O O O O O O Hf Hf O O Hf O O Hf Hf Hf O O O O Hf O Hf Hf Hf O O O O Ta B O B Ta Ta Ta O O O Ta O O O O O O Ta O O O O", "tags": "11011110011110101111101110110111100101000000001100000110011111001001000012212211222112212211122211111112211121121222122111212212221122222111122111111111111111111111111111", "positions_angstrom": [[1.481, 2.519, 9.902], [1.932, 8.2, 9.64], [0.545, 3.571, 9.1], [0.37, 2.176, 12.467], [10.303, 4.35, 10.286], [8.169, 2.376, 11.827], [3.708, 10.157, 11.338], [4.433, 6.752, 5.513], [5.133, 9.379, 6.008], [8.27, 9.668, 10.789], [4.878, 5.536, 9.756], [9.536, 5.523, 11.044], [9.047, 0.345, 13.161], [8.955, 9.348, 7.149], [5.506, 9.476, 13.805], [5.259, 4.156, 5.568], [0.275, 7.812, 12.083], [8.375, 9.582, 12.376], [9.032, 5.171, 15.777], [3.125, 9.002, 10.377], [8.439, 4.932, 12.11], [8.358, 6.497, 8.403], [1.478, 8.177, 14.71], [5.293, 2.481, 10.125], [2.387, 0.664, 11.523], [4.256, 7.725, 7.95], [8.921, 6.548, 9.944], [0.138, 6.219, 12.002], [6.817, 6.023, 8.326], [2.398, 9.317, 15.387], [9.352, 8.33, 12.652], [6.906, 9.403, 13.034], [5.794, 1.095, 9.585], [9.848, 2.943, 8.125], [9.446, 10.3, 8.363], [5.538, 10.749, 14.918], [4.066, 5.213, 5.947], [1.044, 1.508, 11.095], [5.896, 3.523, 7.979], [5.955, 1.586, 6.053], [10.474, 4.151, 5.836], [6.244, 3.152, 6.433], [1.408, 8.662, 8.186], [2.59, 8.597, 5.945], [10.284, 9.016, 6.224], [8.441, 7.936, 7.723], [7.42, 3.775, 11.541], [7.474, 1.131, 9.477], [6.064, 0.06, 6.667], [7.864, 3.404, 6.246], [1.165, 8.214, 6.653], [2.559, 4.74, 5.499], [1.379, 4.453, 8.002], [5.129, 0.06, 10.728], [10.183, 0.81, 10.524], [1.242, 4.994, 6.45], [0.971, 6.608, 6.482], [2.488, 6.669, 9.532], [9.313, 1.923, 12.895], [8.823, 0.302, 9.75], [4.197, 9.626, 12.875], [7.296, 4.219, 10.032], [9.262, 3.897, 6.911], [3.867, 6.323, 8.74], [0.655, 8.375, 10.634], [5.434, 0.229, 8.167], [4.122, 8.143, 6.352], [1.492, 8.161, 13.114], [6.134, 4.733, 9.04], [9.126, 5.378, 7.553], [7.634, 10.082, 6.51], [3.843, 5.244, 7.546], [2.019, 10.794, 16.6], [6.002, 8.206, 22.479], [6.0, 10.929, 22.286], [2.443, 10.704, 20.108], [9.501, 8.205, 22.478], [7.753, 5.719, 24.241], [7.652, 3.738, 15.323], [5.838, 6.908, 18.377], [9.504, 10.929, 22.286], [0.751, 3.278, 24.291], [9.501, 4.426, 23.868], [9.416, 10.635, 20.135], [9.27, 5.369, 20.311], [4.25, 5.72, 24.241], [9.499, 2.955, 22.478], [4.076, 7.981, 18.662], [4.25, 8.528, 24.293], [7.751, 3.278, 24.296], [7.726, 2.788, 18.888], [2.26, 1.375, 18.425], [9.524, 1.654, 18.79], [9.503, 9.675, 23.869], [0.752, 8.528, 24.292], [0.752, 10.97, 24.243], [3.422, 4.873, 15.847], [0.733, 2.939, 18.851], [2.36, 6.766, 18.761], [4.178, 1.562, 20.546], [7.707, 6.691, 20.684], [7.666, 4.178, 20.418], [0.661, 4.343, 20.278], [0.75, 5.72, 24.241], [2.502, 4.425, 23.867], [6.075, 10.549, 20.267], [4.292, 9.53, 20.018], [5.368, 9.53, 17.44], [7.751, 10.968, 24.243], [6.116, 1.305, 18.667], [0.375, 7.479, 17.103], [9.503, 5.679, 22.283], [2.28, 9.27, 18.366], [2.502, 10.928, 22.286], [6.002, 5.68, 22.285], [6.002, 2.955, 22.48], [2.324, 1.954, 15.486], [6.002, 4.426, 23.868], [7.751, 7.091, 22.767], [7.407, 2.466, 16.8], [6.002, 4.022, 18.611], [0.882, 1.601, 20.601], [2.502, 2.954, 22.478], [7.881, 10.341, 16.458], [4.252, 3.279, 24.294], [4.251, 1.839, 22.769], [6.038, 5.569, 20.078], [7.752, 8.527, 24.295], [2.5, 5.679, 22.284], [2.502, 9.675, 23.868], [9.706, 6.611, 18.837], [4.258, 6.863, 20.489], [0.75, 7.09, 22.766], [6.002, 9.676, 23.869], [0.75, 1.84, 22.768], [2.501, 8.206, 22.476], [4.251, 10.969, 24.244], [10.647, 10.664, 16.53], [6.434, 5.512, 15.743], [2.568, 5.338, 20.22], [0.792, 6.896, 20.686], [7.75, 1.84, 22.769], [4.251, 7.091, 22.767], [4.384, 2.861, 18.965], [3.906, 3.248, 13.408], [6.072, 3.937, 12.442], [0.89, 4.266, 17.15], [4.01, 7.043, 16.642], [10.143, 5.582, 17.141], [3.149, 6.254, 15.906], [5.59, 8.161, 14.809], [5.272, 3.407, 13.346], [6.146, 7.18, 16.342], [0.73, 7.977, 19.059], [3.751, 3.108, 15.319], [4.372, 4.339, 20.477], [8.896, 2.739, 14.253], [10.377, 8.512, 15.039], [6.169, 0.57, 16.672], [7.956, 7.763, 16.564], [9.247, 4.214, 18.423], [9.744, 9.24, 18.489], [4.605, 2.153, 16.829], [2.058, 6.706, 15.231], [7.716, 1.552, 20.634], [9.423, 9.111, 16.551], [0.745, 9.504, 20.383], [2.655, 3.827, 18.829], [5.774, 3.097, 14.637], [7.715, 9.565, 20.133]]}, "run_times": ["melt and quench of 2 cells with the learned potential PET-MAD, 64 runs (170 atoms): 2,229 to 7,857 s each on 4 vCPUs (AMD EPYC, Intel Xeon).", "r²SCAN relaxation, 128 runs (170 atoms): 117 to 1,176 s each on 16 vCPUs (AMD EPYC, Intel Xeon).", "HSE06 single point, 4 runs (170 atoms): 427 to 1,407 s each on 16 vCPUs (AMD EPYC, Intel Xeon)."]}